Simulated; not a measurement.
{"formula": "BiOI", "space_group": "P4/nmm", "property": "the electronic and static permittivities, Born charges and optical vibrations at Γ", "method": {"name": "the dielectric response, starting from the crystal as relaxed in revPBE", "program": "our DFT code", "run_in": "revPBE", "as_run": ["Our DFT code calculated the response to a field and the vibrations at Γ by perturbation theory in revPBE, for the relaxed crystal."], "by_quantity": ["birefringence: revPBE, of the electrons alone, at long wavelengths; in size", "refractive index: revPBE, of the electrons alone, at long wavelengths"], "in_general": "Perturbation theory gives the electronic permittivity and, except in most magnets, the Born charges. Where it can't take the ground state's functional, another stands in. Harmonic vibrations give the ions' part. Against measurements, r²SCAN's electronic permittivity was typically 5% off (HSE06's 2%), at worst 31% high or 66% low, and the top frequency 3%. Across 120 crystals, r²SCAN's static permittivity was typically 4% off below 20, and 21% above. Our DFT code gives the electrons' response and force constants. A repeat uses VASP. Our own scripts take slopes where runs give only forces or Berry phases, impose symmetry and sum rules, find the modes, and apply Gonze and Lee's formulas."}, "notes": ["Our DFT code calculated the response to a field and the vibrations at Γ by perturbation theory in revPBE, for the relaxed crystal."], "caution": "Some of these results are doubtful; see the notes after them.", "structure": {"origin_choice": 2, "cell": {"a": 4.061, "c": 12.343}, "sites": [["Bi", "2c", 0.25, 0.25, 0.1005], ["O", "2a", 0.75, 0.25, 0], ["I", "2c", 0.25, 0.25, 0.7455]], "relaxed_in": "revPBE", "starting_structure": "a measured one from the Crystallography Open Database"}, "values": {"electronic_permittivity": 5.26, "static_permittivity": 86.0, "refractive_index": 2.294, "birefringence": 0.881, "lowest_optical_vibration_at_Γ_in_cm⁻¹": 28, "highest_vibration_at_Γ_without_the_longitudinal_shift_in_cm⁻¹": 440, "highest_vibration_at_Γ_with_the_longitudinal_shift_in_cm⁻¹": 455}, "notes_on_the_results": {"notes": ["Electronic permittivity ε∞, with the ions held: 6.50 in the plane of a and b and 2.79 along c, with a mean of 5.26. Well below the gap and above the vibrations, the mean gives a refractive index of 2.294, and the birefringence is 0.881, with the lower index for a field along c.", "Born charges in e, as means over directions: Bi +4.45 (principal values +1.53, +5.92 and +5.92), O −2.88 (principal values −3.79, −3.79 and −1.06), I −1.57 (principal values −2.12, −2.12 and −0.47).", "Static permittivity, with the ions free and the cell held: 127 in the plane of a and b and 3.19 along c, with a mean of 86.0. Of the 80.7 that the ions add to the mean, 74.5 comes from the vibration at 28 cm⁻¹ (kinetic energy 61% I and 38% Bi). The polar vibrations' mean frequency, weighted by what each adds and taken over inverse squares, is 30 cm⁻¹.", "Optical vibrations at Γ, without the longitudinal shift, in cm⁻¹: 28* (×2), 33 (×2), 57 (×2), 74, 96*, 144, 220* (×2), 333, 373 (×2), 440*. Those marked * are infrared-active. The lowest one's kinetic energy is 61% I and 38% Bi, and the highest one's 94% O. With the field that a long polar wave brings, the highest frequency in any direction is 455 cm⁻¹."], "on_the_method": {"caveats": ["Its layers, chains or molecules are all but unbound in this functional, so its volume probably depends on where the relaxation stopped."]}}, "run_times": {"this_calculation": ["Our DFT code, revPBE DFPT Γ-point phonons, permittivity and Born charges with their ground state (6 atoms, 100 k-points, further k-points of its own for the field's response): 56 s on 4 vCPUs (AMD EPYC).", "Our DFT code, revPBE DFPT Γ-point phonons with their ground state (6 atoms, 288 k-points): 16 s on 16 vCPUs (AMD EPYC).", "Together these used 8.0 vCPU-minutes."]}}